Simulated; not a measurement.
{"formula": "ZnS2", "space_group": "Pa-3", "property": "relaxed structure and ground state", "method": {"name": "PBE", "program": "dft", "in_general": "The crystal is relaxed with density functional theory in a plane-wave PAW code, using PBE, a GGA functional, with spin. DFT starts from a learned potential's guess (PET-MAD or PET-OMat) where that lies near the starting structure, and from the starting structure too where the guess goes far. A few collinear magnetic orders are tried wherever a moment survives, and the relaxation keeps the starting symmetry unless such an order lowers it. All this is at 0 K, for perfectly ordered crystals, without zero-point energy, spin–orbit coupling, a Hubbard U or long-range dispersion forces."}, "values": {"volume_Å3_per_atom": 17.99, "density_g_per_cm3": 3.98, "formation_energy_eV_per_atom": -0.373, "band_gap_eV": 1.38, "least_direct_gap_eV": 1.75, "magnetic_order": "none"}, "structure": {"cell": {"a": 5.999}, "sites": [["Zn", "4a", 0, 0, 0], ["S", "8c", 0.3995, 0.3995, 0.3995]], "relaxed_in": "PBE", "starting_structure": "a calculated one from the Materials Project", "before_relaxation": {"space_group": "Pa-3", "cell": {"a": 5.945}, "sites": [["Zn", "4a", 0, 0, 0], ["S", "8c", 0.3998, 0.3998, 0.3998]]}}, "notes_on_the_results": {"notes": ["Relaxed ZnS₂: space group Pa-3, 12 atoms in the primitive cell, 17.99 Å³ per atom, 3.98 g/cm³", "Neighbours: Zn has 6 S at 2.54 Å [ZnS₆ octahedron, angles 87 to 93°]. S has 1 S at 2.09 Å and 3 Zn at 2.54 Å.", "Formation energy: −0.373 eV per atom, from hcp Zn (space group P6_3/mmc) and orthorhombic S₈ (space group Fddd).", "Magnetism: no moments survive from a start with parallel spins.", "Band gap (PBE): 1.38 eV, indirect, from Γ to a point near k = (0.21, 0.21, 0.21). The least direct gap is 1.75 eV, at a point near k = (0.3, 0, 0). Here k is in the reciprocal axes of the conventional cell."]}, "run_times": {"this_calculation": ["PBE single point, 2 runs (12 atoms): 5 s (54 k-points, spin-polarised) and 5 s (250 k-points) on 4 vCPUs (AMD EPYC).", "PBE relaxation (12 atoms, 54 k-points, 5 steps): 4 s on 4 vCPUs (AMD EPYC).", "PBE single point with band energies, 2 runs (12 atoms, 54 k-points): 4 s (bands at 15 k-points) and 5 s (bands at 32 k-points) on 4 vCPUs (AMD EPYC).", "Together these used 92 vCPU-seconds."]}}